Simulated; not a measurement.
{"material": "amorphous SiO₂/largely crystalline HfO₂ with an oxide layer of 75% Ti and 25% Pr", "family": "dipole layers between amorphous silica and largely crystalline hafnia", "design": {"dopant": "Ti", "codopant": "Pr", "share": 25}, "added_cations_1e14_per_cm2": {"Pr": 1.81, "Ti": 5.44}, "method": "Learned potentials made this structure. NEP89 quenched the two films, and PET-MAD relaxed them, and then, with every mass set to 25 u, melted the middle of the stack at 5000 K, held it at 3200 K for 4.5 ps, cooled it to 1400 K in 9 ps and then to 100 K, and relaxed it. r²SCAN in our DFT code at 500 eV (PAW, Γ point, dipole correction) then relaxed it for up to 12 steps, towards 0.12 eV/Å. Atoms tagged 0 stayed where the potentials put them, and those tagged 2 moved as one body. The undoped stacks' and crystalline oxides' values were calculated beforehand in our DFT code, with the same PAW files. A threshold shift is the vacuum step of a blank, which is the same stack with a layer of HfO₂, less this stack's. The learned potential is poor for open 4f shells, so it melted La in place of Pr, and only the DFT relaxation tells the two apart. There Pr is trivalent, with its 4f electrons held in the core, so their levels are left out of the gap.", "check_against_measurements": "This method missed its check: for six elements, differences between mean shifts were 0.32 V off, where 0.25 was allowed and predicting no change gives 0.44. That supports a large change's direction, and not its size. The other quantities are unchecked. No measured shift was compared for Pr. Measured with Ti alone, in other stacks: about +0.25 V for 1 nm of its oxide (Maeng et al., Applied Physics Letters 96, 082905, 2010).", "limits": "There is no silicon channel, gate metal or fixed charge, and the layer was put at the interface by hand. The potentials have no explicit long-range electrostatics. PET-MAD's energies favour large dipoles more than r²SCAN's do, so it probably exaggerates differences between layers. The slab's free faces can set its gap. The melt's height is fixed by an assumed volume for each oxide, which the added thickness mostly repeats.", "note": "This is one small glass. Its step scatters from glass to glass by 0.6 to 1.2 V, depending on the layer, so only the mean of many is a prediction. A state's shares are as our DFT code divides it among the atoms, and another division would give other shares.", "caution": "Some of these results are doubtful; see the notes after them.", "zero_of_the_shifts": "The blank only adds HfO₂ to HfO₂, which should shift nothing, yet its vacuum step lies 0.26 ± 0.05 V from that of the stack with no layer, for an unknown cause. So the zero of these shifts is unsure by about that much, and those from the blank were mostly more negative than the measured ones. This layer's mean shift is negative from the blank and positive from the stack with no layer, so the calculation doesn't show which way it moves a threshold.", "threshold_shift_of_all_cells_V": {"mean": -0.144, "standard_error": 0.068, "cells": 127, "mean_from_the_stack_with_no_layer": 0.122}, "r2SCAN": {"vacuum_step_hafnia_less_silica_eV": -0.358, "slab_gap_eV": 2.827, "highest_filled_state_shares": {"O": 0.96, "Si": 0.0, "Hf": 0.04, "Ti": 0.0, "Pr": 0.0}, "lowest_empty_state_shares": {"O": 0.21, "Si": 0.01, "Hf": 0.01, "Ti": 0.77, "Pr": 0.0}, "threshold_shift_V": -0.993, "largest_force_left_eV_per_angstrom": 0.067, "dopants": {"Pr": {"effective_coordination_number": 4.98, "oxygen_bond_angstrom": 2.419, "share_of_its_oxygens_on_Si": 0.27, "share_of_its_oxygens_on_Hf": 0.64}, "Ti": {"effective_coordination_number": 4.19, "oxygen_bond_angstrom": 1.863, "share_of_its_oxygens_on_Si": 0.21, "share_of_its_oxygens_on_Hf": 0.67}}, "Si_O_Si_bridges": 44, "oxygens_on_one_Si": 8, "O_O_bonds": 0}, "structure_from_the_learned_potentials": {"cell_angstrom": [10.5, 10.5, 29.0], "elements": "O O O O Si O O Si O Si O Si O O O O O Si Si O O Si Si Si O Si O O O Si O O O Si Si O O O Si O Si O O Si O Si O O Si O O O O O Si O O O O O O Si O Si Si O O O Si O O Si O O Hf O O O O O Hf O Hf Hf O O O Hf Hf O Hf Hf O O Hf Hf O O O O O O O O O Hf O O Hf Hf O O O O O O O Hf O O O Hf Hf Hf O Hf Hf O O O Hf O O O Hf O O O Hf O Hf O Hf O O Ti Ti O O Pr O O O O O Ti O Ti O O O Ti O Pr O O Ti", "tags": "11101010110011101010101001111111010100000111000000000001100111001111000111221212221211212222211111112212122121221211212111211122221221122111212211111111111111111111111", "positions_angstrom": [[3.119, 6.013, 12.038], [7.807, 8.092, 9.997], [10.112, 2.494, 12.491], [5.884, 2.443, 5.608], [10.339, 1.704, 13.95], [0.564, 1.267, 5.523], [6.663, 2.316, 12.122], [8.22, 1.629, 8.408], [8.817, 5.914, 9.314], [3.66, 5.461, 10.568], [4.979, 0.571, 7.374], [3.121, 4.092, 7.791], [6.117, 8.029, 12.149], [0.348, 8.932, 9.998], [8.687, 8.496, 12.572], [8.508, 2.124, 5.369], [7.388, 10.311, 11.412], [9.2, 8.319, 5.986], [1.617, 8.358, 9.098], [8.0, 7.351, 5.38], [5.691, 0.992, 9.933], [5.835, 0.018, 8.627], [7.458, 8.707, 11.51], [1.862, 1.843, 8.886], [3.276, 1.653, 5.74], [4.382, 7.943, 9.092], [8.2, 1.92, 10.0], [3.06, 5.024, 9.125], [10.134, 6.449, 11.547], [0.545, 7.726, 11.155], [10.164, 4.101, 10.494], [1.662, 7.031, 10.118], [7.012, 6.582, 7.657], [9.183, 5.35, 10.78], [3.934, 6.487, 6.278], [3.116, 8.932, 9.386], [9.583, 1.3, 7.605], [5.411, 6.386, 5.584], [4.66, 1.943, 6.558], [0.157, 7.94, 5.336], [6.974, 6.236, 6.055], [0.752, 8.448, 12.601], [3.169, 1.886, 9.831], [0.384, 2.817, 11.115], [1.915, 0.639, 7.794], [9.534, 1.0, 6.002], [1.792, 3.168, 7.923], [2.84, 7.321, 5.419], [8.152, 7.243, 8.617], [7.395, 0.229, 8.22], [2.162, 9.77, 5.533], [4.149, 7.168, 7.72], [7.429, 4.682, 5.737], [3.195, 5.057, 6.503], [1.643, 8.293, 5.916], [4.021, 1.77, 12.391], [4.622, 6.787, 10.24], [9.048, 9.944, 5.735], [7.467, 2.858, 7.65], [8.025, 5.012, 11.85], [4.345, 4.028, 11.008], [6.976, 1.296, 10.928], [4.41, 3.12, 7.647], [1.981, 0.748, 6.149], [3.447, 2.675, 11.226], [0.612, 1.736, 9.932], [5.602, 8.964, 8.936], [1.914, 3.278, 11.6], [7.337, 3.072, 6.042], [9.196, 7.953, 7.589], [1.437, 8.235, 7.513], [9.945, 9.059, 13.454], [7.28, 0.574, 19.789], [4.336, 8.558, 19.94], [2.29, 0.49, 23.236], [0.538, 6.888, 23.66], [9.872, 8.448, 14.968], [2.294, 9.736, 21.651], [0.576, 8.444, 19.991], [5.791, 9.744, 21.648], [9.29, 0.491, 23.234], [5.791, 7.217, 21.849], [9.286, 7.633, 19.224], [5.79, 0.494, 23.232], [7.635, 6.983, 17.734], [9.781, 5.785, 19.52], [5.79, 1.967, 21.842], [2.701, 1.222, 15.613], [7.542, 8.33, 22.132], [7.541, 4.448, 23.605], [5.79, 5.743, 23.237], [0.542, 3.076, 22.134], [4.042, 4.447, 23.608], [1.822, 4.433, 18.213], [8.514, 7.026, 15.89], [9.282, 0.573, 19.48], [5.952, 0.329, 14.102], [9.495, 4.36, 17.384], [4.016, 10.038, 15.811], [1.78, 7.385, 16.042], [0.541, 4.446, 23.605], [9.291, 7.212, 21.839], [2.65, 1.99, 17.348], [7.544, 6.89, 23.659], [7.234, 8.473, 15.508], [7.542, 3.08, 22.131], [2.291, 7.209, 21.846], [9.532, 9.586, 18.151], [4.04, 8.328, 22.136], [2.2, 2.721, 19.124], [7.541, 9.698, 23.607], [0.539, 9.696, 23.602], [7.686, 3.551, 19.984], [2.291, 1.959, 21.844], [7.443, 8.151, 19.995], [2.351, 9.089, 17.696], [4.039, 6.889, 23.664], [5.798, 3.966, 19.423], [9.292, 1.962, 21.844], [10.127, 7.174, 17.326], [4.03, 3.182, 19.936], [6.165, 10.023, 15.984], [4.04, 3.08, 22.133], [0.544, 9.001, 16.741], [4.655, 7.258, 16.885], [2.36, 9.749, 19.568], [2.29, 5.74, 23.237], [5.79, 4.495, 21.65], [4.04, 1.639, 23.66], [4.042, 9.697, 23.609], [8.132, 2.742, 16.597], [7.54, 1.641, 23.657], [9.288, 9.74, 21.649], [1.051, 0.753, 19.413], [5.877, 7.53, 18.646], [9.292, 4.489, 21.648], [0.541, 1.637, 23.663], [4.217, 2.466, 14.961], [0.83, 5.477, 16.828], [3.961, 7.706, 14.229], [9.29, 5.742, 23.231], [10.308, 5.572, 15.074], [0.542, 8.325, 22.131], [2.293, 4.488, 21.652], [6.632, 3.261, 14.57], [4.681, 7.014, 12.805], [5.482, 1.907, 13.618], [1.177, 10.425, 15.619], [1.354, 2.209, 14.332], [1.34, 4.837, 13.654], [0.369, 3.145, 20.027], [5.837, 9.529, 18.02], [2.419, 4.826, 15.565], [9.105, 2.07, 18.264], [5.402, 5.442, 13.441], [3.416, 8.228, 16.075], [7.249, 1.012, 16.528], [9.421, 4.06, 19.316], [3.968, 0.597, 19.595], [5.225, 5.724, 19.012], [10.03, 0.165, 13.502], [5.58, 10.288, 19.738], [6.329, 3.6, 17.471], [4.726, 4.544, 15.948], [7.63, 5.621, 14.804], [9.323, 2.322, 15.026], [7.08, 4.651, 13.435]]}, "structure_after_r2SCAN": {"cell_angstrom": [10.5, 10.5, 29.0], "elements": "O O O O Si O O Si O Si O Si O O O O O Si Si O O Si Si Si O Si O O O Si O O O Si Si O O O Si O Si O O Si O Si O O Si O O O O O Si O O O O O O Si O Si Si O O O Si O O Si O O Hf O O O O O Hf O Hf Hf O O O Hf Hf O Hf Hf O O Hf Hf O O O O O O O O O Hf O O Hf Hf O O O O O O O Hf O O O Hf Hf Hf O Hf Hf O O O Hf O O O Hf O O O Hf O Hf O Hf O O Ti Ti O O Pr O O O O O Ti O Ti O O O Ti O Pr O O Ti", "tags": "11101010110011101010101001111111010100000111000000000001100111001111000111221212221211212222211111112212122121221211212111211122221221122111212211111111111111111111111", "positions_angstrom": [[3.208, 5.904, 11.984], [7.84, 8.109, 9.954], [10.238, 2.565, 12.439], [5.884, 2.443, 5.608], [10.55, 1.645, 13.803], [0.564, 1.267, 5.523], [6.748, 2.37, 12.069], [8.22, 1.629, 8.408], [8.882, 5.919, 9.234], [3.745, 5.396, 10.522], [4.979, 0.571, 7.374], [3.121, 4.092, 7.791], [6.281, 7.965, 12.101], [0.354, 8.876, 9.983], [8.871, 8.525, 12.42], [8.508, 2.124, 5.369], [7.435, 10.321, 11.374], [9.2, 8.319, 5.986], [1.63, 8.33, 9.093], [8.0, 7.351, 5.38], [5.726, 1.013, 9.927], [5.835, 0.018, 8.627], [7.566, 8.721, 11.466], [1.862, 1.843, 8.886], [3.276, 1.653, 5.74], [4.395, 7.934, 9.093], [8.252, 1.929, 9.987], [3.077, 5.019, 9.109], [10.158, 6.383, 11.508], [0.582, 7.644, 11.107], [10.284, 4.097, 10.353], [1.687, 6.97, 10.06], [7.012, 6.582, 7.657], [9.253, 5.3, 10.669], [3.934, 6.487, 6.278], [3.125, 8.907, 9.398], [9.583, 1.3, 7.605], [5.411, 6.386, 5.584], [4.66, 1.943, 6.558], [0.157, 7.94, 5.336], [6.974, 6.236, 6.055], [0.924, 8.347, 12.526], [3.21, 1.831, 9.769], [0.476, 2.841, 11.047], [1.915, 0.639, 7.794], [9.534, 1.0, 6.002], [1.792, 3.168, 7.923], [2.84, 7.321, 5.419], [8.152, 7.243, 8.617], [7.395, 0.229, 8.22], [2.162, 9.77, 5.533], [4.149, 7.168, 7.72], [7.429, 4.682, 5.737], [3.195, 5.057, 6.503], [1.643, 8.293, 5.916], [4.122, 1.742, 12.32], [4.682, 6.758, 10.22], [9.048, 9.944, 5.735], [7.467, 2.858, 7.65], [8.041, 4.887, 11.624], [4.473, 3.966, 10.882], [7.029, 1.306, 10.901], [4.41, 3.12, 7.647], [1.981, 0.748, 6.149], [3.559, 2.626, 11.14], [0.639, 1.69, 9.932], [5.604, 8.968, 8.942], [2.03, 3.273, 11.483], [7.337, 3.072, 6.042], [9.196, 7.953, 7.589], [1.437, 8.235, 7.513], [10.135, 9.033, 13.319], [7.563, 0.342, 19.542], [4.614, 8.264, 19.651], [2.581, 0.212, 22.945], [0.829, 6.61, 23.37], [10.028, 8.386, 14.806], [2.585, 9.459, 21.361], [0.879, 8.179, 19.712], [6.082, 9.466, 21.358], [9.58, 0.213, 22.943], [6.082, 6.939, 21.558], [9.581, 7.405, 18.978], [6.081, 0.216, 22.942], [7.862, 6.706, 17.432], [10.166, 5.557, 19.193], [6.081, 1.689, 21.552], [2.92, 1.034, 15.405], [7.832, 8.053, 21.841], [7.832, 4.17, 23.315], [6.081, 5.465, 22.946], [0.833, 2.798, 21.843], [4.333, 4.17, 23.318], [2.083, 4.19, 18.005], [8.755, 6.826, 15.616], [9.604, 0.363, 19.276], [6.092, 0.217, 13.899], [9.723, 4.122, 17.155], [4.248, 9.884, 15.626], [1.981, 7.239, 15.791], [0.831, 4.168, 23.315], [9.582, 6.934, 21.549], [2.807, 1.681, 17.168], [7.834, 6.613, 23.368], [7.404, 8.225, 15.194], [7.832, 2.802, 21.841], [2.581, 6.931, 21.555], [9.788, 9.369, 17.955], [4.33, 8.051, 21.845], [2.454, 2.494, 18.907], [7.832, 9.42, 23.316], [0.83, 9.418, 23.312], [7.96, 3.343, 19.698], [2.582, 1.681, 21.554], [7.702, 7.865, 19.712], [2.594, 8.908, 17.436], [4.329, 6.611, 23.373], [6.053, 3.719, 19.168], [9.583, 1.684, 21.554], [10.355, 7.011, 17.078], [4.31, 2.925, 19.666], [6.398, 9.791, 15.722], [4.331, 2.802, 21.843], [0.76, 8.842, 16.51], [4.874, 7.046, 16.586], [2.672, 9.517, 19.307], [2.581, 5.462, 22.947], [6.081, 4.217, 21.36], [4.331, 1.361, 23.369], [4.333, 9.42, 23.318], [8.319, 2.5, 16.431], [7.83, 1.363, 23.367], [9.579, 9.462, 21.358], [1.319, 0.49, 19.204], [6.13, 7.276, 18.364], [9.582, 4.211, 21.357], [0.831, 1.36, 23.373], [4.4, 2.369, 14.9], [1.031, 5.287, 16.685], [4.1, 7.674, 13.999], [9.581, 5.464, 22.941], [10.502, 5.453, 14.929], [0.832, 8.048, 21.84], [2.584, 4.21, 21.362], [6.799, 3.133, 14.494], [4.857, 6.907, 12.673], [5.602, 1.831, 13.568], [1.423, 10.218, 15.334], [1.571, 2.113, 14.161], [1.593, 4.708, 13.539], [0.612, 2.861, 19.764], [6.119, 9.258, 17.741], [2.656, 4.701, 15.449], [9.361, 1.824, 18.041], [5.511, 5.323, 13.382], [3.607, 8.082, 15.869], [7.536, 0.727, 16.271], [9.699, 3.83, 19.067], [4.282, 0.334, 19.342], [5.453, 5.425, 18.559], [10.251, 0.134, 13.279], [5.904, 10.035, 19.466], [6.532, 3.294, 17.254], [4.977, 4.502, 15.865], [7.89, 5.446, 14.478], [9.531, 2.171, 14.897], [7.173, 4.448, 13.231]]}, "notes_on_the_results": {"known_limit": "Where our DFT code holds a lanthanide's 4f shell in the core, it uses pslibrary's PAW files with an added f projector. That projector was set by agreement with VASP, so a repeat in VASP isn't wholly independent. "}, "run_times": ["melt and quench of 2 cells with the learned potential PET-MAD, 64 runs (167 atoms): 2,218 to 6,392 s each on 4 vCPUs (AMD EPYC, Intel Xeon).", "r²SCAN relaxation in our DFT code, 128 runs (167 atoms): 130 to 1,013 s each on 16 vCPUs (AMD EPYC, Intel Xeon).", "HSE06 single point in our DFT code, 4 runs (167 atoms): 500 to 757 s each on 16 vCPUs (AMD EPYC)."]}